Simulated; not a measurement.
{"formula": "Fe2CrCl8", "space_group": "Cm", "property": "magnetic ground state among collinear orders", "method": {"name": "r²SCAN+U+rVV10 (U = 2.5 eV on Fe and 1 eV on Cr)", "program": "dft", "known_error": "On oxides and halides with a U in our tests, it told rightly whether a magnet has a net moment or is an antiferromagnet in 158 of 184, missed measured ordered moments by 0.3 μB on average, and gave an order to 10 of 11 that really have none. Its competing phases and elements may have used any of our builds. Put on one zero, their energies agreed within 0.13 meV per atom in nine of ten, but about one magnetic run in fifty ended in another state."}, "notes": ["The moments are spins alone, and a site's is that within a sphere whose radius is about 0.4 of its atom's shortest bond.", "A label such as Fe2 counts that element's sites, in the structure's order.", "In our tests on five chlorides and bromides, the gap in r²SCAN with a U was up to 1.5 eV too narrow.", "With a U, an order of the d orbitals can distort a crystal far more than it really does."], "caution": "Some of these results are doubtful; see the notes after them.", "structure": {"cell": {"a": 13.233, "b": 6.968, "c": 5.962, "beta": 90.12}, "sites": [["Fe", "2a", 0, 0, 0], ["Fe", "2a", 0.3252, 0, 0.1641], ["Cr", "2a", 0.1583, 0, 0.5754], ["Cl", "2a", 0.31, 0, 0.7773], ["Cl", "2a", 0.4849, 0, 0.2653], ["Cl", "2a", 0.8441, 0, 0.9026], ["Cl", "2a", 0.9994, 0, 0.3765], ["Cl", "4b", 0.086, 0.2363, 0.8214], ["Cl", "4b", 0.2234, 0.2355, 0.3433]], "relaxed_in": "r²SCAN+U+rVV10 (U = 2.5 eV on Fe and 1 eV on Cr)", "starting_structure": "a calculated one from the Alexandria database"}, "values": {"magnetic_order": "ferrimagnetic", "kind_of_order_is_decided_in_this_method": false, "net_moment_μB_per_formula_unit": 6.0, "magnetisation_T": 0.25, "site_moments_μB": {"Fe2": 3.44, "Fe1": 3.85, "Cr": -2.73, "Cl1": 0.06, "Cl4": 0.12, "Cl2": 0.08, "Cl3": 0.22, "Cl6": 0.06, "Cl5": 0.14}, "list_of_orders_from_another_structure_or_filling": [{"order": "spins opposed in all of the Cr–Fe pairs at 3.24 Å, all at 4.10 Å and all of the Fe–Fe pairs at 4.34 Å", "energy_meV_per_magnetic_atom": -9.9}, {"order": "spins opposed in all of the Cr–Fe pairs at 3.24 Å, all at 4.10 Å and half of the Fe–Fe pairs at 4.34 Å", "energy_meV_per_magnetic_atom": -9.4}, {"order": "spins opposed in none of the Cr–Fe pairs at 3.24 Å, all at 4.10 Å and none of the Fe–Fe pairs at 4.34 Å", "energy_meV_per_magnetic_atom": -8.8}, {"order": "the ground state's order (spins opposed in all of the Cr–Fe pairs at 3.24 Å, all at 4.10 Å and none of the Fe–Fe pairs at 4.34 Å)", "energy_meV_per_magnetic_atom": -8.5}, {"order": "parallel spins", "energy_meV_per_magnetic_atom": 0}]}, "ground_state": {"method": "r²SCAN+U+rVV10", "program": "dft", "energy_above_hull_meV_per_atom": 114}, "notes_on_the_results": {"notes": ["By their coarse meshes of k-points, the list's energies can be several meV off.", "The runs in the list of orders had another structure, spin state or filling of the orbitals than the ground state, so their energies don't measure the coupling of its spins.", "The crystal's relaxation began in space group C2/m with 11 atoms in the primitive cell, and didn't keep that symmetry.", "The magnetic order is undecided, since the order that was lowest in rougher runs has no final run on this structure. The values are for the lowest that has one. Spins are opposed in all of the Cr–Fe1 pairs at 3.29 Å and in all of the Cr–Fe2 pairs at 3.30 Å.", "This is the lowest state found from 19 collinear starts. The list's distances and energies, per Fe or Cr atom, are from rougher runs with fewer k-points, on the structure to which parallel spins first relaxed. With the two compared states relaxed and with the full k-points, this state lies 17.2 meV per Fe or Cr atom below parallel spins. The order that is lowest in the list ends 52 meV per Fe or Cr atom above this one. It seems to lack the change of structure that this one has. So that difference may be no coupling of the spins, and the pattern of the opposed spins is in doubt. The list leaves out further states, from −7.7 up. In the list, the states at −9.9, −9.4 and −8.5 are metals.", "Parallel spins gain 47 meV per Fe or Cr atom by a distortion that changes the crystal's symmetry, to which an opposed order led, and the comparison allows for that.", "The electrons with a U may settle in several states, and this is the lowest that a search found in this cell. The orbitals with a U have less symmetry than the starting structure, and the atoms were free to follow."]}}